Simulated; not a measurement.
{"formula": "Sm2Te4O11", "space_group": "C2/c", "property": "effective masses", "method": {"name": "r²SCAN without spin–orbit coupling or phonons, as the bare bands' conductivity masses, averaged over each edge's carriers at 300 K", "program": "Our DFT code and BoltzTraP2 26.3.1", "known_error": "We have no test with 4f electrons in the core, and in our tests against HSE06 with spin–orbit coupling, r²SCAN's mean masses were 8% off for the electrons of 12 semiconductors and 13% off for the holes of nine, which were mostly too light."}, "notes": ["A carrier's mass is the harmonic mean over directions.", "The distance to the next band is the least at one k-point, among the states within 0.1 eV of the edge.", "Spin–orbit coupling on its heavy atoms can change the masses markedly.", "Real 4f levels, which are left out, can lie within the gap, and then take the place of a band edge.", "Coordinates of k are in the reciprocal axes of the conventional cell.", "The remaining notes are on the crystal's structure and ground state.", "Sm is calculated as trivalent, with its 4f electrons held in the core, so their moment and levels are left out. Its PAW file is pslibrary's, regenerated with an added f projector that was set by agreement with VASP.", "Sm's empty 4f level may really lie below the conduction band, and narrow the gap.", "The gap in r²SCAN is usually too narrow, unless a real 4f level lies inside it.", "The ground state's values with spin–orbit coupling are our DFT code's without it, plus the changes that VASP finds in r²SCAN, since our DFT code can't add it with our PAW files that hold 4f electrons in the core."], "values": {"electron_mass_mₑ": 2.0, "electron_masses_by_direction_mₑ": {"at 14° from c": 1.1, "along b": 3.0, "at 14° from the normal to the bc plane": 3.9}, "electron_density_of_states_mass_mₑ": 3.8, "effective_density_of_conduction_states_at_300_K_per_cm3": 1.8e+20, "conduction_bottom_at": "near k = (0, 0.57, 0)", "distance_to_the_next_conduction_band_eV": 0.01, "hole_mass_mₑ": 2.1, "hole_masses_by_direction_mₑ": {"at 4° from the normal to the ab plane": 1.1, "along b": 3.4, "at 4° from a": 5.2}, "hole_density_of_states_mass_mₑ": 2.3, "effective_density_of_valence_states_at_300_K_per_cm3": 8.9e+19, "valence_top_at": "Γ", "distance_to_the_next_valence_band_eV": 0.15}, "structure": {"cell": {"a": 12.563, "b": 5.202, "c": 16.299, "beta": 105.55}, "sites": [["Sm", "8f", 0.118, 0.2465, 0.037], ["Te", "8f", 0.1198, 0.2233, 0.6997], ["Te", "8f", 0.1304, 0.2197, 0.3736], ["O", "4e", 0, 0.6519, 0.25], ["O", "8f", 0.0245, 0.0887, 0.5982], ["O", "8f", 0.0718, 0.3831, 0.4542], ["O", "8f", 0.1462, 0.4471, 0.1694], ["O", "8f", 0.2078, 0.0418, 0.9445], ["O", "8f", 0.2525, 0.4337, 0.3733]], "relaxed_in": "r²SCAN", "starting_structure": "a measured one from the Crystallography Open Database"}, "ground_state": {"method": "r²SCAN", "program": "our DFT code", "energy_above_hull_meV_per_atom": 0, "magnetic_order_without_4f_moments": "none"}, "run_times": {"this_property": ["Our DFT code, r²SCAN single point with band energies, 6 runs (34 atoms, 25 k-points): from 23 s (bands at 39 k-points) to 1.7 min (bands at 320 k-points) on 16 vCPUs (AMD EPYC), summing to 6.0 min.", "Our DFT code, r²SCAN single point with band energies (34 atoms, 25 k-points, bands at 1 k-point): 22 s on 4 vCPUs (AMD EPYC).", "BoltzTraP2, band interpolation and Boltzmann transport (34 atoms, 9 bands, 629 irreducible k-points): 26 s on 4 vCPUs (AMD EPYC).", "Together these used 99 vCPU-minutes."]}}